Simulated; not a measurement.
{"series": "Crystals of M2(iPr-guan)4 (iPr-guan is CC(C)N=C(N(C)C)[N-]C(C)C)", "what_changes": "the metal M, or the crystal's form", "about": "These values are gathered from the members' own records, and the series may have further members that aren't given here. A pair of members is compared in the methods that have both. The methods disagree on it if two put it in opposite orders, each by more than any stated margin, and it's otherwise too close to tell if one is within that margin. Signs are counted likewise. A percentage is null where the mean size is within the margin. Agreement between methods doesn't show that they're right.", "quantities": [{"quantity": "the static energy of sublimation, in kJ/mol", "methods_and_checks": ["Plane-wave PAW DFT in VASP 6.6.1, at 520 eV, without spin–orbit coupling. rev-vdW-DF2 relaxed the crystal, with its cell and in its starting symmetry unless a mode at Γ proved clearly unstable, and the free molecule. r²SCAN-D4, r²SCAN+rVV10 and, in all but the dearest crystals, PBE0-D4 are single points on those structures. The compound is taken to stay this crystal and to evaporate whole: melting, other crystal forms, the loss of a ligand and decomposition weren't calculated, so a value doesn't show that it can be sublimed. In a check against measurements, rev-vdW-DF2 met our marks for enthalpies and temperatures, but missed our mark for changes between like compounds. They're mostly halides, carbonyls, cyclopentadienyls and β-diketonates, with no amide or alkoxide. Some vibrations, single points and gases' shapes were redone after its first scores. On 69 measured crystals the enthalpy's mean error was 13% in rev-vdW-DF2, 13% in r²SCAN-D4, 19% in r²SCAN+rVV10 and 11% in PBE0-D4, with biases of +8%, +3%, +17% and +3%. Part of that is the measurements', as two of one compound differ by 13% on average, in the 39 that have several. In rev-vdW-DF2 the change between 92 like pairs was off by 14 kJ/mol (81% of its mean size), with the right sign in 40 of the 53 changes of 10 kJ/mol or more. On 29, the kelvins at which a measured pressure is reached were off by 8%, 12%, 8% and 12%, in that order of methods, and the pressures by a mean 1.0, 1.6, 1.0 and 1.7 powers of ten. For the 16 metal-organics, hypothetical packings included, log10 of the calculated pressure over the measured one averaged +1.2, +1.9, +0.1 and +2.4, and 9 M(acac)3's entropies of sublimation were 12 to 20% too high, which r²SCAN+rVV10's high enthalpies offset. Hypothetical packings were off by 24% in 25 enthalpies and 15% in 6 temperatures, in rev-vdW-DF2. The worst temperature, ZrBr4's, was off by -44%."], "members": [{"member": "Ca2(iPr-guan)4 in P-1, hypothetical, packed as its analogue in COD 4070911", "rev-vdW-DF2": 191.9, "r²SCAN-D4": 161.5, "r²SCAN+rVV10": 195.6, "PBE0-D4": 150.4}, {"member": "Sr2(iPr-guan)4 in P-1, COD 4070911", "rev-vdW-DF2": 196.6, "r²SCAN-D4": 168.1, "r²SCAN+rVV10": 203.4, "PBE0-D4": 155.3}], "agreement": {"margin": 2.0, "all methods": {"on_each_member's_sign": {"agree": 2, "disagree": 0}, "on_each_pair's_order": {"agree": 1, "disagree": 0}}, "r²SCAN-D4 against rev-vdW-DF2": {"on_each_member's_sign": {"agree": 2, "disagree": 0}, "on_each_pair's_order": {"agree": 1, "disagree": 0}, "mean_difference": -29.5, "mean_absolute_difference_as_percent_of_the_mean_size": 15.2, "mean_absolute_difference_in_changes_between_members_as_percent_of_their_mean_size": 40.4}, "r²SCAN+rVV10 against rev-vdW-DF2": {"on_each_member's_sign": {"agree": 2, "disagree": 0}, "on_each_pair's_order": {"agree": 1, "disagree": 0}, "mean_difference": 5.25, "mean_absolute_difference_as_percent_of_the_mean_size": 2.7, "mean_absolute_difference_in_changes_between_members_as_percent_of_their_mean_size": 66.0}, "PBE0-D4 against rev-vdW-DF2": {"on_each_member's_sign": {"agree": 2, "disagree": 0}, "on_each_pair's_order": {"agree": 1, "disagree": 0}, "mean_difference": -41.4, "mean_absolute_difference_as_percent_of_the_mean_size": 21.3, "mean_absolute_difference_in_changes_between_members_as_percent_of_their_mean_size": 4.3}}}]}